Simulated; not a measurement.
{"formula": "Ni3Cu2Ga8", "space_group": "Cmmm", "property": "Bader charges", "method": {"name": "r²SCAN, with Bader's analysis of the density", "program": "our DFT code", "known_error": "In our tests on over 100 crystals, our DFT code's and VASP's mean charges of an element differed by 0.01 e in the median, and by about 0.3 e at most, in perchlorates, where our DFT code's match a calculation with all the electrons."}, "notes": ["Sites are numbered by element in the order of the structure's list, and are given only where an element's atoms differ by 0.05 e or more.", "A Bader charge is not an oxidation state: in a salt it's usually smaller, and in an alloy it also counts how the atoms share the space.", "Our own script averages the atoms' charges, and gives any maximum of the density on a bond between two like atoms of a non-metal or metalloid to those atoms.", "Electrons between the atoms, as in an electride, count as an atom's unless the density has a maximum there."], "structure": {"cell": {"a": 8.033, "b": 11.477, "c": 4.039}, "sites": [["Ni", "2a", 0, 0, 0], ["Ni", "4h", 0.2453, 0, 0.5], ["Cu", "4i", 0, 0.248, 0], ["Ga", "4j", 0, 0.1287, 0.5], ["Ga", "4j", 0, 0.3795, 0.5], ["Ga", "8p", 0.2404, 0.3765, 0]], "relaxed_in": "r²SCAN", "starting_structure": "a calculated one from the Alexandria database"}, "values": {"mean_charges_e": {"Ni": -0.45, "Cu": -0.44, "Ga": 0.28}, "charges_of_unlike_sites_e": {"Ni1": -0.21, "Ni2": -0.57}, "mean_basin_volumes_Å3": {"Ni": 13.1, "Cu": 14.0, "Ga": 14.9}}, "ground_state": {"method": "r²SCAN", "program": "our DFT code", "energy_above_hull_meV_per_atom": 47, "magnetic_order": "none"}, "run_times": {"this_property": ["Our DFT code, r²SCAN single point with Bader charges (13 atoms, 432 k-points): 1.7 min on 4 vCPUs (Intel Xeon)."]}}